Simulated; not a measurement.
{"formula": "BaScV2O8", "space_group": "P-3m1", "property": "electric field gradients and quadrupole couplings", "method": {"name": "r²SCAN", "program": "dft", "known_error": "In our tests on 74 crystals, none a known magnet or with a U, 83 quadrupole couplings lay typically 10% from the measured ones, but small ones can be far off, and in four salts with nearly degenerate d orbitals Fe's Mössbauer splittings were mostly 1.6 to 3 times too large."}, "notes": ["The gradients are for atoms at rest. Vzz is the tensor's principal value of largest size. A coupling is the size of eQVzz/h, for the isotope's tabulated quadrupole moment Q (Stone, IAEA, INDC(NDS)-0833, 2021). A site's number counts its element's sites in the structure's order.", "The gradients are those of the magnetic state, whose order, uneven filling of the orbitals or slight distortion can give a site a gradient or an asymmetry that the structure's symmetry forbids. Where it makes a site's atoms differ, the largest is given. An NQR line leaves out the hyperfine field of that order, which would split it.", "The remaining notes are on the crystal's structure and ground state.", "r²SCAN can give a metal moments that are too large, or that the real one lacks, and can choose the wrong order."], "caution": "Some of these results are doubtful; see the notes after them.", "values": {"sites": {"Ba": {"Vzz_1e21_V_per_m2": -15.7, "asymmetry": 0.0, "isotope": "137Ba", "quadrupole_coupling_size_MHz": 89.8, "highest_NQR_line_MHz": 44.9}, "Sc": {"Vzz_1e21_V_per_m2": -2.78, "asymmetry": 0.0, "isotope": "45Sc", "quadrupole_coupling_size_MHz": 14.8, "highest_NQR_line_MHz": 3.17}, "V": {"Vzz_1e21_V_per_m2": -0.01}, "O1": {"Vzz_1e21_V_per_m2": -1.03, "asymmetry": 0.0, "isotope": "17O", "quadrupole_coupling_size_MHz": 0.636, "highest_NQR_line_MHz": 0.191}, "O2": {"Vzz_1e21_V_per_m2": -2.51, "asymmetry": 0.73, "isotope": "17O", "quadrupole_coupling_size_MHz": 1.55, "highest_NQR_line_MHz": 0.43}}}, "structure": {"cell": {"a": 5.589, "c": 7.33}, "sites": [["Ba", "1a", 0, 0, 0], ["Sc", "1b", 0, 0, 0.5], ["V", "2d", "1/3", "2/3", 0.2447], ["O", "2d", "1/3", "2/3", 0.0183], ["O", "6i", 0.1647, 0.8353, 0.3183]], "relaxed_in": "r²SCAN", "starting_structure": "a calculated one from the Alexandria database"}, "ground_state": {"method": "r²SCAN", "program": "dft", "energy_above_hull_meV_per_atom": 123, "magnetic_order": "ferromagnetic", "kind_of_order_is_decided_in_this_method": false}, "notes_on_the_results": {"notes": ["By Löwdin's projections, V's d orbitals hold 3.28 electrons, and dxy + dx²−y² − (dxz + dyz)/2 − dz² is −0.09, with z along the axis of Vzz. These counts move charge from anions to cations, so they compare only between sites with like neighbours, and to about 0.03 electron. A positive imbalance makes Vzz more positive, but uneven p orbitals, which aren't counted, often outweigh it.", "At Ba, Sc, O1 and O2, a coarser mesh of k-points may change the gradient by up to a quarter, or by 0.04 × 10²¹ V/m² where it is small.", "At V the asymmetry comes out as 0.00, with Vzz along c (towards a neighbouring O), and 51V's coupling and highest NQR line as 0.015 and 0.003 MHz. Only Vzz is given as a value, and it shows only that the gradient is near zero, since in a metal so small a one may be mostly the k-mesh's noise.", "The remaining notes are on the crystal's structure and ground state.", "The magnetic order is undecided, since a rougher run with opposed spins, which are slight within the atomic spheres, ended near or below parallel spins and wasn't followed up.", "The ground state's Fermi level lies about 0.4 eV below a gap of about 3.4 eV, with 1 hole between them for every 12 atoms. The crystal's carriers and moments are those of holes in its anions' p bands. A functional without exact exchange spreads such holes too far, and so can a hybrid on the same symmetric structure. A real crystal would probably trap them, on single anions or in bonds between two, and not be a magnetic metal."]}, "run_times": {"this_property": ["r²SCAN single point with electric field gradients, 2 runs (12 atoms, spin-polarised): 21 s (525 k-points) and 39 s (972 k-points) on 16 vCPUs (AMD EPYC).", "r²SCAN single point (12 atoms, 525 k-points, spin-polarised): 13 s on 16 vCPUs (AMD EPYC).", "Together these used 19 vCPU-minutes."]}}